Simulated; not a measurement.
{"formula": "BaZn(BO3)F", "space_group": "P-6", "property": "point defect", "of": {"defect": "Si on B's site"}, "method": {"name": "DD-RSH-CAM supercell at one k-point, with the atoms held where r²SCAN left them after a search in PBEsol, and corrected for its size", "program": "VASP 6.6.1, with our DFT code for the band gap and the permittivities, and pydefect 0.10.1 for the correction", "known_error": "Seventeen donors' levels were 0.19 eV from measured ones on average, but the six deeper than 0.1 eV were 0.4 off and the worst 1.7."}, "notes": ["Charges from +1 to −1 were calculated, in a supercell of 56 atoms whose images lie 10.0 Å apart. There, at one mean-value k-point, away from Γ, VASP relaxed eight defect structures with PBEsol, and then, with r²SCAN, the best at each charge that the defect held. A relaxation stops, often at its first step in the second functional, once it is predicted to gain under 4 meV more in the first or 8 meV in the second, and that gain is counted. One that runs out of steps may have up to 50 meV left. The size correction (after Kumagai and Oba) uses a static permittivity of 8.9 to 11.7 by axis.", "Only the nearest neighbours are listed, so longer bonds may be left out.", "In our tests on nine oxides of Zn, Cd or main-group metals, DD-RSH-CAM's gap was always wider than the measured one, by 0.7 eV on average. So this gap may be too wide, and levels may lie nearer one edge or both than is given.", "The remaining notes are on the crystal's structure and ground state.", "The gap in r²SCAN is typically 20 to 30% too narrow, by our tests."], "caution": "Some of these results are doubtful; see the notes after them.", "structure": {"cell": {"a": 5.062, "c": 4.294}, "sites": [["Ba", "1a", 0, 0, 0], ["Zn", "1d", "1/3", "2/3", 0.5], ["B", "1f", "2/3", "1/3", 0.5], ["O", "3k", 0.3837, 0.074, 0.5], ["F", "1c", "1/3", "2/3", 0]], "relaxed_in": "r²SCAN", "starting_structure": "a measured one from the Crystallography Open Database"}, "values": {"host_band_gap_eV": 7.75, "stable_charges": [1, 0, -1], "transition_levels": [{"charges": "+1/0", "above_valence_band_eV": 4.74, "below_conduction_band_eV": 3.01}, {"charges": "0/-1", "above_valence_band_eV": 5.63, "below_conduction_band_eV": 2.12}]}, "ground_state": {"method": "r²SCAN", "program": "our DFT code", "energy_above_hull_meV_per_atom": 8, "magnetic_order": "none"}, "notes_on_the_results": {"notes": ["VASP then ran DD-RSH-CAM on three of the defect's structures and on the perfect cell, with the atoms held. Those are the states that were stable in r²SCAN or might become so, and the hybrid hasn't tested any other charge. The valence-band top is the perfect cell's highest level, moved by r²SCAN's step from its k-point to the true top, and the gap of 7.8 eV is DD-RSH-CAM's by our DFT code. DD-RSH-CAM's share of exact exchange falls from 100% at short range to 34% at long range, which is the inverse of the crystal's electronic permittivity, and is half way between at 0.3 Å.", "As the Fermi level rises through the gap, the defect's charge goes from +1 to 0, then −1. (+1/0) lies 4.74 eV above the valence-band top and 3.01 eV below the conduction-band bottom. (0/−1) lies 5.63 eV above the valence-band top and 2.12 eV below the conduction-band bottom.", "Counting from the valence-band top, the study from r²SCAN's energies, in HSE06's gap of 5.5 eV, has (+1/0) at 3.07 eV; (0/−1) at 3.94 eV. That puts (+1/0) 2.40 eV and (0/−1) 1.53 eV below HSE06's conduction-band bottom.", "At a charge of +1, it has 3 O at 1.55 Å, where B had 3 O at 1.38 Å. At a charge of 0, with one unpaired electron and 86% of the atoms' spin on one Si and three O, it has 3 O at 1.61 Å, where B had 3 O at 1.38 Å, and lies 0.3 Å off the site. At a charge of −1, it has 3 O at 1.67 Å, where B had 3 O at 1.38 Å, and lies 0.5 Å off the site.", "At a charge of −1, DD-RSH-CAM leaves a force of 0.7 eV/Å, net of any in the perfect cell, on an atom, so that state might gain up to some tenths of an eV by relaxing."]}, "run_times": {"this_property": ["Our DFT code, r²SCAN DFPT permittivity and Born charges with their ground state (7 atoms, 150 k-points, further k-points of its own for the field's response): 13 s on 4 vCPUs (AMD EPYC).", "Our DFT code, RPA@r²SCAN dielectric matrix at one q-point with its ground state (7 atoms, 2×2×2 k-mesh, 855 empty bands, 150 eV screening cutoff): 11 s on 4 vCPUs (AMD EPYC).", "Our DFT code, DD-RSH-CAM single point (7 atoms, 80 k-points): 15 s on 16 vCPUs (AMD EPYC).", "Our DFT code, DD-RSH-CAM's screened stand-in single point with band energies (7 atoms, 80 k-points, bands at 3 k-points): 29 s on 16 vCPUs (AMD EPYC).", "Our DFT code, r²SCAN single point (7 atoms, 150 k-points): 5 s on 4 vCPUs (Intel Xeon 6975P-C).", "Our DFT code, HSE06 single point with band energies (7 atoms, 80 k-points, bands at 3 k-points): 20 s on 16 vCPUs (AMD EPYC).", "Our DFT code, r²SCAN single point with band energies (7 atoms, 252 k-points, bands at 4 k-points): 7 s on 4 vCPUs (AMD EPYC).", "Our DFT code, r²SCAN DFPT Γ-point phonons, permittivity and Born charges with their ground state (7 atoms, 150 k-points, further k-points of its own for the field's response): 10 s on 16 vCPUs (AMD EPYC).", "pydefect, finite-size charge corrections, 9 runs: 2 to 3 s each on 4 vCPUs, summing to 21 s.", "Its runs, timed or not, include those on the perfect crystal, and the semilocal search for the defect's structures."]}}